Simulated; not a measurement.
{"formula": "PbUF6", "space_group": "Fm-3m", "property": "magnetic ground state among collinear orders", "method": {"name": "r²SCAN+U (U = 1 eV on uranium)", "program": "dft", "known_error": "On oxides and halides of Ce and uranium we have tested it on only two measured magnets, which are too few to give its error."}, "notes": ["The moments are spins alone, and a site's is that within a sphere whose radius is about 0.4 of its atom's shortest bond.", "The values with spin–orbit coupling rest on a further run, with no atom moved and the spins started along c. All the others leave it out. A small change in an actinide's spin doesn't show that the coupling matters little.", "The moments on uranium are the spins alone, without the orbital moment, which opposes the spin and is usually as large or larger. The real moments on uranium, and their order, may be quite different, or they may vanish.", "In our tests on UO₂, CeO₂ and CeF₃, the gap in r²SCAN+U was about 1 to 3 eV too narrow (against the measured gaps in Chen and Kaltsoyannis, J. Phys. Chem. C 126, 11426, 2022; Lukens et al., Chemical Science, 2023; and Itoh et al., Journal of Luminescence, 2009).", "With spin–orbit coupling a gap in r²SCAN+U is usually too narrow, so it needn't be nearer the real one than the gap without."], "caution": "Some of these results are doubtful; see the notes after them.", "structure": {"cell": {"a": 9.288}, "sites": [["Pb", "4a", 0, 0, 0], ["U", "4b", 0.5, 0.5, 0.5], ["F", "24e", 0.2643, 0, 0]], "relaxed_in": "r²SCAN+U (U = 1 eV on uranium)", "starting_structure": "a calculated one, made by putting other elements into a structure from the Materials Project or the Crystallography Open Database and relaxing it with the learned potential PET-OMat"}, "values": {"magnetic_order": "ferromagnetic", "kind_of_order_is_decided_in_this_method": false, "net_moment_μB_per_formula_unit": 2.0, "magnetisation_T": 0.12, "site_moments_μB": {"U": 1.67}, "with_spin_orbit": {"sizes_of_spin_moments_μB": {"U": 1.57}, "net_spin_moment_μB_per_formula_unit": 1.9}, "without_it_on_the_same_k_points": {"sizes_of_spin_moments_μB": {"U": 1.67}, "net_spin_moment_μB_per_formula_unit": 2.0}, "list_of_orders": [{"order": "spins opposed in none of the U–U pairs at 6.50 Å and all at 6.64 Å", "energy_meV_per_magnetic_atom": -0.1}, {"order": "spins opposed in 2/3 of the U–U pairs at 6.50 Å and 1/3 at 6.64 Å", "energy_meV_per_magnetic_atom": 0.0}, {"order": "parallel spins", "energy_meV_per_magnetic_atom": 0}, {"order": "spins opposed in 2/3 of the U–U pairs at 6.50 Å and 2/3 at 6.64 Å", "energy_meV_per_magnetic_atom": 0.1}]}, "ground_state": {"method": "r²SCAN+U", "program": "dft", "energy_above_hull_meV_per_atom": 99}, "notes_on_the_results": {"notes": ["By their coarse meshes of k-points, the list's energies can be several meV off.", "The lowest orders that were compared lie within 1 meV per magnetic atom of each other, so in this method the crystal would order only below about 10 K, if at all, unless other pairs of spins couple more strongly.", "The crystal lies 99 meV per atom above another structure of this formula, one built by analogy with a form of PbZrF₆, in space group Cmme.", "The magnetic order is undecided, since the lowest states are too close to rank with confidence. One of them has opposed spins and no net moment, and the values are for another.", "This is the lowest state found from five collinear starts. The list's distances and energies, per U, are from rougher runs with fewer k-points, on the structure relaxed from parallel spins. With the full k-points, and relaxed only where that promised a gain, the best other state lies within 0.1 meV per U of it. The gap depends on the order: in r²SCAN+U and on the same k-points, another state, with opposed spins and no net moment, has a gap that is 0.08 eV wider. The list leaves out the state without moments, which lies at +966.", "An order of the f orbitals strains the crystal by up to 2.1% and shifts atoms by up to 0.01 Å, which is averaged out in the structure that is given.", "The electrons with a U may settle in several states, and this is the lowest that a search found in this cell. The orbitals with a U have less symmetry than the starting structure, and the atoms were free to follow. An order of f orbitals can distort a crystal far more here than it really does. A run that starts from free atoms' orbitals, with high parallel spins, ends instead in a metal. That lies 115 meV per atom above the lowest state that a search of the orbitals finds, with both on a starting guess that a learned potential had relaxed and DFT hadn't."]}}